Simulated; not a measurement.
{"material": "Cu(001) on TaSi₂(11−21) (C40 structure)", "family": "metal films on silicides and a germanide", "design": {"metal": "Cu(001)", "substrate": "TaSi2(11-21)"}, "interface": "Cu(001) on TaSi₂(11−21) (C40 structure)", "metal_structure": "fcc", "model": "A clean film on a clean face, at 0 K. It is strained to a common cell with at least six of its atoms to a layer, and never to a smaller one or a multiple of that, even where the two lattices match, so it usually meets the face at many different sites. The work of adhesion is the work to part them, or twice the metal's surface energy if that is less. The contact angle follows from it by the Young–Dupré equation.", "method": "r²SCAN+rVV10 with PAW at 450 eV, in the DFT code. The learned potential PET-MAD searched for the face's reconstruction and the film's placing, and DFT relaxed the lowest that it found, with the ceramic's lower half held and the film's outer layers rigid. There is no dipole correction. Each material's crystal and surface energy, and an insulator's band edges, were calculated once beforehand, and aren't among this design's timed runs.", "check_against_measurements": {"summary": "No measurement of wetting was found for these crystals, so the values are unchecked. On insulating oxides and halides, the same method's changes were 0.73 J/m² off, against 0.84 for predicting none.", "properties": {}}, "known_limit": "The work to part is the strained film's, while the metal's surface energy is the unstrained one. The contact angle, the cap on the work of adhesion and any interface energy therefore mix the two, and may be biased where the strain changes the film's area by over 5%, as it does in this cell. The size of that bias wasn't calculated.", "work_of_adhesion_J_per_m2": 3.21, "work_to_part_J_per_m2": 3.21, "work_to_part_before_sides_relax_J_per_m2": 3.68, "work_to_part_by_PET_MAD_J_per_m2": 2.76, "given_back_as_sides_relax_J_per_m2": {"film": 0.36, "ceramic": 0.12}, "contact_angle_degrees": 54, "metal_surface_energy_J_per_m2": 2.02, "ceramic_surface_energy_mean_of_both_faces_J_per_m2": 2.35, "first_layer_above_highest_ceramic_atom_angstrom": 1.65, "first_layer_to_nearest_ceramic_atom": {"Cu–Si": {"least_angstrom": 2.25, "mean_angstrom": 2.48, "film_atoms": 17, "film_atoms_near_the_least": 14, "near_means_within_angstrom": 0.35}, "Cu–Ta": {"least_angstrom": 2.45, "mean_angstrom": 2.88, "film_atoms": 17, "film_atoms_near_the_least": 6, "near_means_within_angstrom": 0.35}}, "in_the_top_angstrom_of_a_cell_of_the_bare_face": "6 Si and 3 Ta", "area_angstrom2": 115.2, "film_principal_strains": [0.0586, 0.0095], "angle_as_laid_between_film_shortest_in_plane_bond_and_face_shortest_repeat_degrees": 9.0, "k_mesh": [3, 2, 1], "crystals": ["TaSi₂ is indexed in P6422, with a = 4.767 Å, c = 6.556 Å, as DFT relaxed it. It started from the Crystallography Open Database's entry 1532207, which PET-MAD relaxed first."], "structure_relaxed_by_PET_MAD": {"cell_angstrom": [[8.105, 0.0, 0.0], [-0.304, 14.21, 0.0], [0.0, 0.0, 25.551]], "elements": ["Si", "Si", "Ta", "Ta", "Si", "Si", "Ta", "Ta", "Si", "Si", "Si", "Si", "Si", "Si", "Ta", "Ta", "Si", "Si", "Si", "Si", "Ta", "Ta", "Si", "Si", "Ta", "Ta", "Si", "Si", "Si", "Si", "Si", "Si", "Ta", "Ta", "Si", "Si", "Si", "Si", "Ta", "Ta", "Si", "Si", "Ta", "Ta", "Si", "Si", "Si", "Si", "Si", "Si", "Ta", "Ta", "Si", "Si", "Si", "Si", "Ta", "Ta", "Si", "Si", "Ta", "Ta", "Si", "Si", "Si", "Si", "Si", "Si", "Ta", "Ta", "Si", "Si", "Cu", "Cu", "Cu", "Cu", "Cu", "Cu", "Cu", "Cu", "Cu", "Cu", "Cu", "Cu", "Cu", "Cu", "Cu", "Cu", "Cu", "Cu", "Cu", "Cu", "Cu", "Cu", "Cu", "Cu", "Cu", "Cu", "Cu", "Cu", "Cu", "Cu", "Cu", "Cu", "Cu", "Cu", "Cu", "Cu", "Cu", "Cu", "Cu", "Cu", "Cu", "Cu", "Cu", "Cu", "Cu", "Cu", "Cu", "Cu", "Cu", "Cu", "Cu", "Cu", "Cu", "Cu", "Cu", "Cu", "Cu", "Cu", "Cu", "Cu", "Cu", "Cu", "Cu", "Cu", "Cu", "Cu", "Cu", "Cu"], "positions_angstrom": [[6.675, 4.74, 5.5], [2.47, 11.846, 5.5], [0.03, 2.428, 5.718], [3.931, 9.533, 5.718], [1.453, 0.162, 5.658], [5.353, 7.267, 5.658], [1.06, 5.326, 5.982], [4.961, 12.43, 5.982], [3.996, 0.518, 5.812], [7.897, 7.623, 5.812], [2.499, 3.129, 5.872], [6.399, 10.234, 5.872], [5.675, 2.537, 6.167], [1.47, 9.642, 6.167], [4.274, 4.926, 6.389], [0.069, 12.031, 6.389], [7.098, 0.098, 6.205], [2.894, 7.203, 6.205], [1.434, 1.582, 7.733], [5.334, 8.687, 7.733], [6.715, 6.362, 7.795], [2.51, 13.466, 7.795], [-0.016, 4.035, 7.862], [3.884, 11.14, 7.862], [3.928, 2.273, 8.046], [7.829, 9.378, 8.046], [1.133, 6.946, 8.087], [5.033, 14.051, 8.087], [2.431, 4.708, 8.165], [6.332, 11.813, 8.165], [4.202, 6.522, 8.469], [-0.003, 13.627, 8.469], [7.039, 1.767, 8.523], [2.834, 8.872, 8.523], [5.671, 4.117, 8.577], [1.466, 11.222, 8.577], [-0.008, 5.592, 9.978], [3.923, 12.679, 9.971], [1.415, 3.226, 10.054], [5.292, 10.324, 10.028], [2.858, 0.915, 10.054], [6.703, 8.027, 10.052], [2.456, 6.238, 10.418], [6.392, 13.321, 10.41], [3.922, 3.822, 10.43], [7.82, 10.92, 10.392], [5.267, 1.562, 10.352], [1.026, 8.655, 10.363], [7.008, 3.402, 10.68], [2.768, 10.501, 10.674], [5.627, 5.733, 10.785], [1.455, 12.836, 10.721], [0.419, 0.936, 10.745], [4.242, 8.07, 10.763], [2.866, 2.394, 12.264], [6.685, 9.538, 12.182], [4.275, 0.12, 12.251], [-0.075, 7.241, 12.262], [1.344, 4.938, 12.334], [5.291, 11.96, 12.289], [5.352, 2.992, 12.609], [1.044, 10.161, 12.587], [3.882, 5.475, 12.761], [-0.283, 12.54, 12.655], [6.814, 0.667, 12.517], [2.445, 7.808, 12.61], [1.753, 0.282, 12.871], [5.462, 7.443, 12.866], [0.342, 2.608, 12.817], [4.147, 9.721, 12.875], [6.951, 4.949, 13.112], [2.848, 12.061, 12.927], [3.604, 16.021, 14.668], [4.689, 18.553, 14.855], [6.315, 6.568, 14.834], [3.79, 7.303, 14.585], [4.508, 9.969, 15.282], [5.124, 12.43, 14.631], [5.836, 15.089, 14.689], [6.955, 17.534, 14.978], [8.38, 19.876, 14.607], [6.879, 9.09, 14.556], [7.724, 11.544, 14.725], [8.102, 14.134, 14.568], [9.294, 16.422, 15.069], [2.357, 18.267, 14.138], [9.321, 8.205, 14.638], [2.174, 10.847, 14.877], [2.78, 13.585, 14.747], [2.124, 14.949, 16.639], [3.011, 17.545, 16.525], [3.968, 20.034, 16.578], [1.943, 6.567, 16.462], [2.733, 8.985, 16.51], [3.643, 11.778, 16.588], [4.495, 14.179, 16.509], [5.328, 16.67, 16.553], [6.384, 19.203, 16.635], [5.278, 8.155, 16.528], [6.194, 10.858, 16.566], [6.834, 13.277, 16.467], [7.664, 15.694, 16.55], [8.779, 18.355, 16.515], [7.731, 7.491, 16.521], [8.508, 9.933, 16.443], [9.286, 12.532, 16.476], [3.8, 15.819, 18.271], [4.7, 18.327, 18.271], [5.904, 6.624, 18.271], [3.502, 7.46, 18.271], [4.402, 9.968, 18.271], [5.302, 12.475, 18.271], [6.202, 14.983, 18.271], [7.102, 17.491, 18.271], [8.002, 19.998, 18.271], [6.804, 9.132, 18.271], [7.704, 11.64, 18.271], [8.604, 14.147, 18.271], [9.504, 16.655, 18.271], [2.298, 19.162, 18.271], [9.206, 8.296, 18.271], [2.0, 10.804, 18.271], [2.9, 13.311, 18.271], [2.149, 14.983, 20.051], [3.049, 17.491, 20.051], [3.949, 19.998, 20.051], [1.851, 6.624, 20.051], [2.751, 9.132, 20.051], [3.651, 11.64, 20.051], [4.551, 14.147, 20.051], [5.451, 16.655, 20.051], [6.351, 19.162, 20.051], [5.153, 8.296, 20.051], [6.053, 10.804, 20.051], [6.953, 13.311, 20.051], [7.853, 15.819, 20.051], [8.753, 18.327, 20.051], [7.555, 7.46, 20.051], [8.455, 9.968, 20.051], [9.355, 12.475, 20.051]]}, "structure_relaxed_by_DFT": {"cell_angstrom": [[8.105, 0.0, 0.0], [-0.304, 14.21, 0.0], [0.0, 0.0, 25.551]], "elements": ["Si", "Si", "Ta", "Ta", "Si", "Si", "Ta", "Ta", "Si", "Si", "Si", "Si", "Si", "Si", "Ta", "Ta", "Si", "Si", "Si", "Si", "Ta", "Ta", "Si", "Si", "Ta", "Ta", "Si", "Si", "Si", "Si", "Si", "Si", "Ta", "Ta", "Si", "Si", "Si", "Si", "Ta", "Ta", "Si", "Si", "Ta", "Ta", "Si", "Si", "Si", "Si", "Si", "Si", "Ta", "Ta", "Si", "Si", "Si", "Si", "Ta", "Ta", "Si", "Si", "Ta", "Ta", "Si", "Si", "Si", "Si", "Si", "Si", "Ta", "Ta", "Si", "Si", "Cu", "Cu", "Cu", "Cu", "Cu", "Cu", "Cu", "Cu", "Cu", "Cu", "Cu", "Cu", "Cu", "Cu", "Cu", "Cu", "Cu", "Cu", "Cu", "Cu", "Cu", "Cu", "Cu", "Cu", "Cu", "Cu", "Cu", "Cu", "Cu", "Cu", "Cu", "Cu", "Cu", "Cu", "Cu", "Cu", "Cu", "Cu", "Cu", "Cu", "Cu", "Cu", "Cu", "Cu", "Cu", "Cu", "Cu", "Cu", "Cu", "Cu", "Cu", "Cu", "Cu", "Cu", "Cu", "Cu", "Cu", "Cu", "Cu", "Cu", "Cu", "Cu", "Cu", "Cu", "Cu", "Cu", "Cu", "Cu"], "positions_angstrom": [[6.675, 4.74, 5.5], [2.47, 11.846, 5.5], [0.03, 2.428, 5.718], [3.931, 9.533, 5.718], [1.453, 0.162, 5.658], [5.353, 7.267, 5.658], [1.06, 5.326, 5.982], [4.961, 12.43, 5.982], [3.996, 0.518, 5.812], [7.897, 7.623, 5.812], [2.499, 3.129, 5.872], [6.399, 10.234, 5.872], [5.675, 2.537, 6.167], [1.47, 9.642, 6.167], [4.274, 4.926, 6.389], [0.069, 12.031, 6.389], [7.098, 0.098, 6.205], [2.894, 7.203, 6.205], [1.434, 1.582, 7.733], [5.334, 8.687, 7.733], [6.715, 6.362, 7.795], [2.51, 13.466, 7.795], [-0.016, 4.035, 7.862], [3.884, 11.14, 7.862], [3.928, 2.273, 8.046], [7.829, 9.378, 8.046], [1.133, 6.946, 8.087], [5.033, 14.051, 8.087], [2.431, 4.708, 8.165], [6.332, 11.813, 8.165], [4.202, 6.522, 8.469], [-0.003, 13.627, 8.469], [7.039, 1.767, 8.523], [2.834, 8.872, 8.523], [5.671, 4.117, 8.577], [1.466, 11.222, 8.577], [-0.011, 5.594, 9.994], [3.916, 12.685, 9.991], [1.427, 3.252, 10.077], [5.301, 10.341, 10.052], [2.867, 0.905, 10.069], [6.71, 8.01, 10.065], [2.461, 6.213, 10.453], [6.392, 13.298, 10.448], [3.94, 3.8, 10.465], [7.825, 10.912, 10.412], [5.268, 1.562, 10.382], [1.026, 8.665, 10.39], [7.012, 3.396, 10.673], [2.783, 10.497, 10.677], [5.622, 5.734, 10.808], [1.448, 12.837, 10.747], [0.408, 0.955, 10.752], [4.237, 8.077, 10.782], [2.873, 2.392, 12.329], [6.696, 9.531, 12.227], [4.261, 0.096, 12.246], [-0.064, 7.213, 12.242], [1.366, 4.904, 12.366], [5.297, 11.952, 12.364], [5.401, 2.994, 12.633], [1.078, 10.178, 12.599], [3.893, 5.497, 12.795], [-0.28, 12.58, 12.669], [6.801, 0.645, 12.537], [2.444, 7.794, 12.641], [1.751, 0.316, 12.876], [5.496, 7.472, 12.876], [0.332, 2.6, 12.819], [4.143, 9.719, 12.879], [6.991, 4.95, 13.084], [2.873, 12.055, 12.947], [3.629, 16.03, 14.658], [4.682, 18.561, 14.838], [6.297, 6.558, 14.813], [3.789, 7.336, 14.596], [4.524, 9.996, 15.279], [5.181, 12.504, 14.674], [5.878, 15.128, 14.686], [6.948, 17.545, 14.954], [8.364, 19.932, 14.608], [6.891, 9.058, 14.584], [7.694, 11.512, 14.682], [8.141, 14.144, 14.597], [9.322, 16.426, 15.041], [2.326, 18.356, 14.218], [9.337, 8.235, 14.632], [2.181, 10.837, 14.88], [2.769, 13.568, 14.746], [2.123, 14.942, 16.598], [3.02, 17.538, 16.505], [3.968, 20.036, 16.54], [1.952, 6.574, 16.436], [2.746, 8.995, 16.483], [3.655, 11.8, 16.555], [4.504, 14.205, 16.472], [5.336, 16.688, 16.514], [6.395, 19.217, 16.594], [5.283, 8.164, 16.491], [6.202, 10.87, 16.541], [6.856, 13.291, 16.458], [7.675, 15.723, 16.518], [8.786, 18.365, 16.466], [7.733, 7.48, 16.481], [8.508, 9.929, 16.408], [9.279, 12.523, 16.442], [3.807, 15.824, 18.217], [4.707, 18.332, 18.217], [5.911, 6.63, 18.217], [3.509, 7.465, 18.217], [4.409, 9.973, 18.217], [5.309, 12.481, 18.217], [6.209, 14.988, 18.217], [7.109, 17.496, 18.217], [8.009, 20.004, 18.217], [6.811, 9.137, 18.217], [7.711, 11.645, 18.217], [8.611, 14.152, 18.217], [9.511, 16.66, 18.217], [2.305, 19.168, 18.217], [9.213, 8.301, 18.217], [2.007, 10.809, 18.217], [2.907, 13.317, 18.217], [2.156, 14.988, 19.997], [3.056, 17.496, 19.997], [3.956, 20.004, 19.997], [1.858, 6.629, 19.997], [2.758, 9.137, 19.997], [3.658, 11.645, 19.997], [4.558, 14.152, 19.997], [5.458, 16.66, 19.997], [6.358, 19.168, 19.997], [5.16, 8.301, 19.997], [6.06, 10.809, 19.997], [6.96, 13.316, 19.997], [7.86, 15.824, 19.997], [8.76, 18.332, 19.997], [7.562, 7.465, 19.997], [8.462, 9.973, 19.997], [9.362, 12.481, 19.997]]}, "run_times": ["search of a film's placings with PET-MAD (140 atoms): 118 s on 16 vCPUs (AMD EPYC).", "r²SCAN+rVV10 relaxation of a slab, 5 runs (68 to 140 atoms): 59 to 747 s each on 16 vCPUs (AMD EPYC)."]}